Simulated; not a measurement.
{"formula": "Cs4AuI2Br", "space_group": "P2/m", "property": "orbital make-up of the electronic states", "method": {"name": "r²SCAN+rVV10, with Löwdin's projections of the states", "program": "our DFT code", "known_error": "In our tests on 61 crystals, our DFT code and VASP agreed within 0.05 eV on a centre and 1 point on a share nine times in ten, but another choice of orbitals often changes a share by 10 to 60% of itself, and typically moves a centre by 0.1 eV, or by 0.3 for an early metal's d and 0.7 for a metal's p."}, "notes": ["Our DFT code projects the states on free atoms' orbitals, made orthogonal by Löwdin's method, and our own script averages over energy, so counts and shares are approximate.", "A shell's centre is the mean energy of the middle 80% of its filled states, over all its element's atoms, and its marks are the means around their 10% and 90% points. Its count includes its share of the bonds, so a formally empty shell has one too.", "Energies are from the valence-band top, and states are counted down to −12 eV, or −17 for Cs 5p, I 5p and Br 4p. A shell may have gaps between its marks, so its centre is a mean and needn't be a level. Weight in a distant band can pull a mark far out, and the centre too.", "The shares of the highest filled and the lowest empty state are means over any states that are degenerate with them. Those within 0.3 eV can differ, since a flatter band nearby can outweigh that state.", "The empty d shell of Cs isn't projected on, so the other atoms' shares take in part of that weight.", "These states are calculated without spin–orbit coupling, which would split Au 5d, Br 4p, Cs 5p and I 5p.", "The remaining notes are on the crystal's structure and ground state.", "In our tests on compounds of Rh, Ir, Pd, Pt or Au with oxygen or a halogen, the gap in r²SCAN+rVV10 was typically 30 to 50% narrower than HSE06's, which may itself be too wide."], "caution": "Some of these results are doubtful; see the notes after them.", "structure": {"cell": {"a": 9.104, "b": 5.25, "c": 9.084, "beta": 109.45}, "sites": [["Cs", "2m", 0.2557, 0, 0.7687], ["Cs", "2n", 0.2436, 0.5, 0.2314], ["Au", "1a", 0, 0, 0], ["I", "1f", 0, 0.5, 0.5], ["I", "1g", 0.5, 0, 0.5], ["Br", "1e", 0.5, 0.5, 0]], "relaxed_in": "r²SCAN+rVV10", "starting_structure": "a calculated one from the Alexandria database"}, "values": {"filled_shells": {"Cs 5p": {"electrons_per_atom": 6.0, "centre_eV": -7.3, "lower_mark_eV": -7.4, "upper_mark_eV": -7.2}, "Au 5d": {"electrons_per_atom": 10.0, "centre_eV": -1.06, "lower_mark_eV": -1.1, "upper_mark_eV": -1.0}, "I 5p": {"electrons_per_atom": 5.7, "centre_eV": -0.79, "lower_mark_eV": -1.1, "upper_mark_eV": -0.6}, "Br 4p": {"electrons_per_atom": 5.8, "centre_eV": -1.34, "lower_mark_eV": -1.5, "upper_mark_eV": -1.0}}, "shares_within_0.3_eV_of_the_valence_band_top_percent": {"I 5p": 14, "the rest": 86}, "shares_within_0.3_eV_of_the_conduction_band_bottom_percent": {"I 5p": 2, "Br 4p": 1, "the rest": 97}, "shares_of_the_highest_filled_state_percent": {"I 5p": 10, "the rest": 89}, "shares_of_the_lowest_empty_state_percent": {"I 5p": 2, "the rest": 98}}, "ground_state": {"method": "r²SCAN+rVV10", "program": "our DFT code", "energy_above_hull_meV_per_atom": 63, "magnetic_order": "none"}, "notes_on_the_results": {"notes": ["The highest energy at which Cs 5p holds most of the states is −7.14 eV, and the next band begins 5.60 eV above that.", "The rest of the states lies in shells that aren't named, such as most elements' outer s, or in no orbital, as between the atoms. At the valence-band top and conduction-band bottom it is so large that the named shells are a poor description. Most metals' empty p shells aren't projected on, so their neighbours' counts and shares take in part of that weight."]}, "run_times": {"this_property": ["Our DFT code, r²SCAN+rVV10 single point with density of states (8 atoms, 45 k-points, 539-point k-mesh for the density of states): 36 s on 16 vCPUs (Intel Xeon)."]}}